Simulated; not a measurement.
{"material": "amorphous Si₅₆Ca₄₄ oxynitride with 37% N", "family": "silicate glasses and oxynitrides", "design": {"base": "Si", "second": "Ca", "second_percent": 44, "third": null, "third_percent": 0, "fourth": null, "fourth_percent": 0, "nitrogen": 37}, "nominal_atomic_percent": {"Ca": 18.99, "N": 21.03, "O": 35.8, "Si": 24.17}, "method": "One cell of this glass, which learned potentials quenched from the melt and DFT then relaxed. One cell's values scatter about the glass's. Springs kept the hot anions from pairing. So fast a quench leaves more disorder than a real glass has, and the composition may really crystallise or unmix. VASP then calculated the cells in r²SCAN+rVV10 at one k-point, without spin. A cell counts as relaxed if no force is over 0.15 eV/Å. A learned potential proposes how the ions follow a strain or a field, and directions in which it slides are pinned. That can leave one cell's modulus a fifth too high. The moduli are Voigt's averages, an upper bound. Neighbours are counted within 1.32 times the cation's usual distance to its three nearest anions, and their means are over the cations. The mean bond length averages each kind of bond's median. The formation energy is from the elements' crystals and molecules, whose runs had their own cutoff and k-meshes, with no correction. The electrons' responses are plain r²SCAN's. The spectrum is of independent electrons on a finer mesh, with the empty bands raised by HSE06's shift. Tauc's line is fitted where α is 30,000 to 200,000 per cm, and no gap is given where it ends well below the cells' lowest transitions. The index is at 633 nm, from ε∞ in a finite field, with that spectrum's dispersion.", "check_against_measurements": {"summary": "Against measurements on dense films and bulk glasses of oxides and oxynitrides, this method's mean error, and its root-mean-square error in a change, were: density 1% low and 5% (45 cases); Young's modulus 18% low and 21% (29 cases); index 1% high and 3% (34 cases); dielectric constant κ 3% low and 37% (76 cases); Tauc gap 13% low and 23% (31 cases, and 1 with no value). Over amorphous materials of all sorts, they were 1% high and 2% for 50 bond lengths, and 1% high and 13% for 53 coordination numbers. No formation energy or thermal conductivity was compared.", "properties": {"density": {"bar": "met", "least_change_taken_as_resolved": "12%"}, "Young's modulus": {"bar": "missed, with an error in a change of 21% (23% among films), against a bar of 11% and 64% for predicting no change", "least_change_taken_as_resolved": "26%"}, "refractive index": {"bar": "missed, with an error in a change of 4.1% among films, against a bar of 3.5% and 19% for predicting no change", "least_change_taken_as_resolved": "7%"}, "dielectric constant κ": {"bar": "missed, with an error in a change of 37% (45% among films), against a bar of 15% and 90% for predicting no change", "least_change_taken_as_resolved": "57%"}, "Tauc gap": {"bar": "missed, with an error in a change of 23%, against a bar of 9% and 39% for predicting no change", "least_change_taken_as_resolved": "26%"}, "mean bond length": {"bar": "missed, with an error in a change of 2.7% among films, against a bar of 2% and 22% for predicting no change", "least_change_taken_as_resolved": "4%"}, "mean coordination number": {"bar": "missed, with an error in a change of 13% (15% among films), against a bar of 10% and 69% for predicting no change", "least_change_taken_as_resolved": "17%"}}}, "atoms_in_the_cell": {"Ca": 18, "N": 20, "O": 34, "Si": 23}, "density_g_per_cm3": 2.902, "youngs_modulus_gpa": 94.974, "mean_coordination": 4.927, "mean_bond_length_angstrom": 2.084, "formation_energy_ev_per_atom": -2.456, "bulk_modulus_gpa": 68.283, "shear_modulus_gpa": 37.445, "failures": [], "structure_from_the_learned_potential": {"cubic_cell_side_angstrom": 10.796, "positions_angstrom": {"Ca": [[2.395, 1.378, 6.044], [6.955, 3.423, 5.178], [7.882, 1.284, 1.422], [2.764, 10.464, 9.347], [6.731, 6.587, 0.255], [10.527, 7.754, 3.048], [4.398, 9.438, 6.312], [5.999, 9.7, 9.198], [7.66, 3.145, 8.428], [10.207, 5.655, 5.862], [1.647, 7.49, 9.98], [4.324, 0.639, 2.331], [7.976, 8.771, 5.473], [5.326, 4.25, 2.258], [2.395, 4.687, 7.64], [5.416, 6.119, 5.482], [0.31, 0.352, 1.668], [9.894, 5.131, 0.136]], "N": [[6.366, 7.175, 8.841], [8.225, 0.294, 5.511], [9.376, 0.021, 10.637], [1.705, 10.073, 7.163], [9.887, 7.939, 10.07], [6.242, 1.889, 6.708], [9.902, 1.997, 8.612], [0.673, 7.427, 7.64], [9.477, 1.748, 3.382], [0.001, 1.169, 6.032], [2.886, 4.444, 2.661], [4.312, 5.806, 0.77], [1.859, 7.118, 1.562], [8.929, 9.141, 1.956], [3.712, 9.143, 2.629], [1.237, 9.541, 2.994], [3.132, 5.252, 5.522], [9.837, 9.886, 8.012], [3.923, 6.653, 3.429], [2.505, 8.231, 5.233]], "O": [[2.098, 2.88, 4.321], [7.693, 0.598, 8.481], [4.362, 0.361, 7.938], [4.794, 3.409, 4.313], [9.035, 2.849, 6.025], [5.806, 2.427, 1.084], [8.577, 6.119, 1.767], [9.165, 4.447, 3.761], [8.766, 6.898, 4.37], [7.326, 8.951, 0.102], [6.462, 10.519, 2.213], [10.699, 9.11, 5.649], [5.658, 8.346, 4.61], [6.748, 5.286, 3.651], [0.432, 3.845, 6.992], [3.62, 2.792, 7.337], [4.271, 0.691, 10.736], [5.596, 2.414, 9.18], [4.384, 7.288, 7.002], [6.194, 7.905, 2.138], [0.365, 3.653, 2.232], [8.794, 7.242, 7.544], [6.515, 9.772, 6.958], [3.935, 8.326, 9.334], [7.196, 5.196, 6.918], [1.833, 9.566, 0.374], [2.175, 1.713, 1.947], [3.673, 3.356, 10.532], [4.162, 5.546, 8.926], [8.823, 3.352, 1.291], [0.965, 6.312, 4.354], [1.898, 5.206, 10.04], [3.353, 10.789, 4.63], [8.181, 5.255, 9.38]], "Si": [[8.247, 5.784, 3.311], [4.916, 8.057, 3.204], [9.302, 0.446, 9.001], [3.308, 4.051, 4.369], [3.127, 6.059, 1.991], [7.233, 9.184, 1.796], [4.896, 1.883, 7.717], [9.348, 1.415, 5.031], [1.835, 3.094, 2.649], [0.063, 10.398, 6.724], [9.097, 9.156, 0.212], [10.337, 2.52, 7.095], [4.709, 7.101, 8.547], [9.629, 3.272, 2.69], [7.171, 0.465, 6.814], [4.816, 2.191, 10.611], [3.485, 4.977, 10.343], [2.584, 9.521, 3.995], [7.58, 6.22, 8.168], [10.007, 8.137, 8.369], [1.334, 8.515, 6.493], [2.194, 8.78, 1.748], [2.537, 6.587, 4.649]]}}, "structure_relaxed_by_dft": {"cubic_cell_side_angstrom": 10.784, "positions_angstrom": {"Ca": [[2.402, 1.374, 6.048], [6.945, 3.411, 5.157], [7.869, 1.289, 1.4], [2.759, 10.449, 9.343], [6.746, 6.588, 0.262], [10.516, 7.757, 3.058], [4.392, 9.425, 6.313], [5.97, 9.71, 9.209], [7.658, 3.14, 8.394], [10.192, 5.68, 5.865], [1.647, 7.478, 9.97], [4.332, 0.64, 2.352], [7.958, 8.756, 5.497], [5.321, 4.243, 2.259], [2.373, 4.699, 7.629], [5.407, 6.115, 5.471], [0.303, 0.34, 1.666], [9.897, 5.117, 0.139]], "N": [[6.365, 7.175, 8.841], [8.207, 0.288, 5.513], [9.373, 0.028, 10.619], [1.702, 10.06, 7.141], [9.879, 7.933, 10.058], [6.225, 1.892, 6.696], [9.894, 1.993, 8.59], [0.675, 7.413, 7.629], [9.45, 1.748, 3.38], [0.002, 1.171, 6.013], [2.882, 4.434, 2.657], [4.314, 5.797, 0.761], [1.861, 7.113, 1.555], [8.931, 9.149, 1.951], [3.711, 9.134, 2.627], [1.241, 9.535, 2.991], [3.125, 5.243, 5.511], [9.813, 9.872, 7.988], [3.928, 6.637, 3.42], [2.516, 8.221, 5.229]], "O": [[2.089, 2.859, 4.311], [7.676, 0.606, 8.483], [4.34, 0.375, 7.923], [4.786, 3.388, 4.305], [9.003, 2.845, 6.027], [5.794, 2.41, 1.097], [8.586, 6.126, 1.769], [9.178, 4.455, 3.765], [8.754, 6.907, 4.371], [7.318, 8.955, 0.107], [6.461, 10.513, 2.233], [10.687, 9.092, 5.631], [5.653, 8.342, 4.61], [6.75, 5.27, 3.648], [0.417, 3.863, 6.97], [3.604, 2.808, 7.333], [4.297, 0.657, 10.718], [5.592, 2.419, 9.173], [4.381, 7.278, 6.994], [6.197, 7.894, 2.139], [0.364, 3.632, 2.207], [8.788, 7.223, 7.535], [6.498, 9.76, 6.971], [3.925, 8.311, 9.327], [7.178, 5.194, 6.91], [1.821, 9.554, 0.368], [2.178, 1.693, 1.934], [3.666, 3.336, 10.533], [4.163, 5.526, 8.904], [8.792, 3.362, 1.302], [0.958, 6.316, 4.35], [1.9, 5.198, 10.029], [3.352, 0.0, 4.629], [8.175, 5.242, 9.369]], "Si": [[8.247, 5.782, 3.313], [4.914, 8.045, 3.2], [9.292, 0.446, 8.985], [3.297, 4.036, 4.367], [3.127, 6.053, 1.979], [7.234, 9.178, 1.806], [4.884, 1.9, 7.708], [9.326, 1.408, 5.029], [1.839, 3.081, 2.634], [0.058, 10.388, 6.709], [9.09, 9.152, 0.208], [10.327, 2.524, 7.076], [4.711, 7.085, 8.54], [9.617, 3.27, 2.692], [7.153, 0.468, 6.815], [4.814, 2.174, 10.603], [3.49, 4.96, 10.326], [2.586, 9.511, 3.994], [7.567, 6.213, 8.162], [9.999, 8.127, 8.357], [1.336, 8.499, 6.479], [2.192, 8.773, 1.747], [2.536, 6.578, 4.642]]}}, "run_times": ["melt and quench on the learned potential PET-MAD-S 1.6 (with VASP's single points, to correct its pressure), 6 runs (95 to 104 atoms): 7,052 to 11,374 s each on 4 vCPUs (AMD EPYC).", "r²SCAN+rVV10 relaxation in VASP, 6 runs (95 to 104 atoms): 307 to 2,074 s each on 16 vCPUs (AMD EPYC, Intel Xeon).", "r²SCAN response to a field in VASP, 4 runs (95 to 104 atoms): 1,967 to 3,442 s each on 16 vCPUs (AMD EPYC).", "r²SCAN+rVV10 force constants in VASP, 4 runs (95 to 104 atoms): 496 to 1,093 s each on 16 vCPUs (AMD EPYC).", "r²SCAN+rVV10 elastic constants in VASP, 6 runs (95 to 104 atoms): 842 to 1,294 s each on 16 vCPUs (AMD EPYC, Intel Xeon).", "HSE06 levels in VASP, 4 runs (95 to 104 atoms): 167 to 222 s each on 16 vCPUs (AMD EPYC, Intel Xeon).", "r²SCAN optical spectrum in VASP, 4 runs (95 to 104 atoms): 691 to 1,163 s each on 16 vCPUs (AMD EPYC, Intel Xeon)."]}